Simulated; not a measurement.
{"formula": "RbNiInCl6", "space_group": "P312", "property": "effective masses", "method": {"name": "r²SCAN+U+rVV10 without spin–orbit coupling or phonons, as the bare bands' conductivity masses, averaged over each edge's carriers at 300 K", "program": "The DFT code and BoltzTraP2 26.3.1"}, "notes": ["A carrier's mass is the harmonic mean over directions.", "The distance to the next band is the least at one k-point, among the states within 0.1 eV of the edge.", "A density-of-states mass is that of one band with both spins which would hold as many carriers.", "Spin–orbit coupling on its heavy atoms can change the masses markedly.", "The moments are held in their order, which a real crystal may have lost at 300 K. Another order, even of nearly the same energy, can halve or double a heavy mass.", "These masses can depend strongly on the U, and with the same U two codes differed by a quarter in one of our tests. Real carriers in such a crystal may hop as small polarons, which are left out.", "Coordinates of k are in the reciprocal axes of the conventional cell.", "The remaining notes are on the crystal's structure and ground state.", "In our tests on five chlorides and bromides, the gap in r²SCAN with a U was up to 1.5 eV too narrow.", "r²SCAN+U+rVV10 can choose the wrong magnetic order, or give one to a crystal that really has none."], "caution": "Some of these results are doubtful; see the notes after them.", "structure": {"cell": {"a": 6.369, "c": 7.298}, "sites": [["Rb", "1a", 0, 0, 0], ["Ni", "1d", "1/3", "2/3", 0.5], ["In", "1f", "2/3", "1/3", 0.5], ["Cl", "6l", 0.0128, 0.3717, 0.6928]], "relaxed_in": "r²SCAN+U+rVV10 (U = 2.4 eV on Ni)", "starting_structure": "a calculated one from the Alexandria database"}, "values": {"electron_mass_mₑ": 28, "electron_masses_by_direction_mₑ": {"in the ab plane": 29, "along c": 26}, "electron_density_of_states_mass_mₑ": 14, "effective_density_of_conduction_states_at_300_K_per_cm3": 1.3e+21, "conduction_bottom_at": "near k = (0.66, −0.33, 0.32)", "distance_to_the_next_conduction_band_of_its_spin_eV": 0.0, "distance_to_the_conduction_bottom_of_the_other_spin_eV": 0.6, "hole_mass_mₑ": 7.2, "hole_masses_by_direction_mₑ": {"in the ab plane": 5.1, "along c": 49}, "hole_density_of_states_mass_mₑ": 7.7, "effective_density_of_valence_states_at_300_K_per_cm3": 5.3e+20, "valence_top_at": "near k = (0, 0, 0.22)", "distance_to_the_next_valence_band_of_its_spin_eV": 0.0, "distance_to_the_valence_top_of_the_other_spin_eV": 0.3}, "ground_state": {"method": "r²SCAN+U+rVV10", "program": "dft", "energy_above_hull_meV_per_atom": 25, "magnetic_order": "ferromagnetic", "kind_of_order_is_decided_in_this_method": false}, "notes_on_the_results": {"notes": ["The remaining notes are on the crystal's structure and ground state.", "The magnetic order is undecided, since the lowest states are too close to rank with confidence.", "The gap depends on the order: in r²SCAN+U+rVV10 and on the same k-points, another state, with opposed spins and no net moment, has a gap that is 0.06 eV wider."], "on_the_method": {"known_error": "We have no test on magnets or on bands as narrow as its electrons' and holes', whose masses depend strongly on the functional and the U, and whose real carriers often hop as small polarons."}}, "run_times": {"this_property": ["r²SCAN+U+rVV10 single point with band energies, 5 runs (9 atoms, 180 k-points, spin-polarised): from 13 s (bands at 2 k-points) to 53 s (bands at 320 k-points) on 16 vCPUs (Intel Xeon), summing to 2.8 min.", "BoltzTraP2, band interpolation and Boltzmann transport (9 atoms, 10 bands, 244 irreducible k-points): 5 s on 4 vCPUs (Intel Xeon).", "Together these used 45 vCPU-minutes."]}}